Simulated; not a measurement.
{"material": "amorphous Sn₅₃In₃₁Al₁₆ oxide", "family": "amorphous oxide semiconductors", "design": {"base": "Sn", "second": "In", "second_percent": 31, "third": "Al", "third_percent": 16, "fourth": null, "fourth_percent": 0}, "nominal_atomic_percent": {"Al": 5.79, "In": 11.21, "O": 63.83, "Sn": 19.17}, "method": "One cell of this glass, which learned potentials quenched from the melt and DFT then relaxed. One cell's values scatter about the glass's. Springs kept the hot anions from pairing. So fast a quench leaves more disorder than a real glass has, and the composition may really crystallise or unmix. VASP then calculated the cells in r²SCAN+rVV10 at one k-point, without spin. A cell counts as relaxed if no force is over 0.15 eV/Å. A learned potential proposes how the ions follow a strain or a field, and directions in which it slides are pinned. That can leave one cell's modulus a fifth too high. The moduli are Voigt's averages, an upper bound. Neighbours are counted within 1.32 times the cation's usual distance to its three nearest anions, and their means are over the cations. The mean bond length averages each kind of bond's median. The formation energy is from the elements' crystals and molecules, whose runs had their own cutoff and k-meshes, with no correction. The electrons' responses are plain r²SCAN's. ε∞ is from our DFT code, by perturbation theory on a 3×3×3 mesh, with the cells as VASP had relaxed them. The ions' part of κ is VASP's, with Born charges from a finite field at one k-point. The spectrum is VASP's, of independent electrons on a 3×3×3 mesh, with the empty bands raised by HSE06's shift. Tauc's line is fitted where α is 30,000 to 200,000 per cm, and no gap is given where it ends well below the cells' lowest transitions. The index is at 633 nm, from our DFT code's ε∞, with that spectrum's dispersion.", "check_against_measurements": {"summary": "Against measurements on dense films and bulk glasses of oxides and oxynitrides, this method's mean error, and its root-mean-square error in a change, were: density 1% low and 5% (45 cases); Young's modulus 18% low and 21% (29 cases); index 1% high and 3% (34 cases); dielectric constant κ 3% low and 37% (76 cases); Tauc gap 13% low and 23% (31 cases, and 1 with no value). Over amorphous materials of all sorts, they were 1% high and 2% for 50 bond lengths, and 1% high and 13% for 53 coordination numbers. No formation energy or thermal conductivity was compared. Those cases had ε∞ from VASP's finite field at one k-point, so the index and κ with our DFT code's ε∞ haven't been compared with measurements.", "properties": {"density": {"bar": "met", "least_change_taken_as_resolved": "12%"}, "Young's modulus": {"bar": "missed, with an error in a change of 21% (23% among films), against a bar of 11% and 64% for predicting no change", "least_change_taken_as_resolved": "26%"}, "refractive index": {"bar": "missed, with an error in a change of 4.1% among films, against a bar of 3.5% and 19% for predicting no change", "least_change_taken_as_resolved": "7%"}, "dielectric constant κ": {"bar": "missed, with an error in a change of 37% (45% among films), against a bar of 15% and 90% for predicting no change", "least_change_taken_as_resolved": "57%"}, "mean bond length": {"bar": "missed, with an error in a change of 2.7% among films, against a bar of 2% and 22% for predicting no change", "least_change_taken_as_resolved": "4%"}, "mean coordination number": {"bar": "missed, with an error in a change of 13% (15% among films), against a bar of 10% and 69% for predicting no change", "least_change_taken_as_resolved": "17%"}}}, "atoms_in_the_cell": {"Al": 6, "In": 10, "O": 62, "Sn": 19}, "density_g_per_cm3": 6.139, "youngs_modulus_gpa": 102.757, "mean_coordination": 5.571, "mean_bond_length_angstrom": 2.049, "formation_energy_ev_per_atom": -1.95, "static_dielectric_constant": 16.138, "refractive_index": 2.094, "bulk_modulus_gpa": 106.527, "shear_modulus_gpa": 38.364, "electronic_dielectric_constant": 4.163, "hse06_gap_between_levels_at_gamma_ev": 2.253, "failures": [], "structure_from_the_learned_potential": {"cubic_cell_side_angstrom": 10.754, "positions_angstrom": {"Al": [[3.489, 7.417, 9.453], [0.113, 0.377, 3.413], [10.563, 5.935, 4.756], [10.694, 3.475, 10.599], [6.014, 6.574, 8.896], [7.392, 7.883, 0.77]], "In": [[2.006, 6.975, 6.496], [5.192, 7.732, 6.22], [7.638, 10.137, 4.346], [9.192, 5.855, 9.694], [7.386, 6.011, 3.255], [7.196, 4.492, 7.016], [5.23, 2.948, 9.094], [8.213, 8.568, 7.424], [3.113, 0.319, 9.029], [2.067, 9.148, 4.386]], "O": [[3.297, 8.474, 5.819], [2.696, 10.739, 0.444], [3.575, 3.488, 7.724], [7.405, 6.93, 9.974], [4.78, 6.387, 10.202], [8.378, 4.17, 2.568], [5.61, 4.393, 2.81], [3.348, 5.627, 2.535], [10.147, 10.435, 8.652], [8.782, 7.09, 1.57], [0.351, 5.328, 10.528], [7.099, 1.333, 5.104], [7.166, 10.209, 8.426], [1.016, 9.807, 2.654], [5.519, 6.935, 4.231], [5.954, 3.733, 0.195], [4.04, 2.301, 1.803], [8.247, 9.467, 0.129], [9.794, 1.866, 3.518], [7.244, 8.611, 3.008], [9.746, 1.893, 6.687], [5.847, 4.87, 8.447], [0.25, 9.324, 0.064], [0.64, 7.583, 4.548], [6.951, 4.372, 5.0], [4.191, 2.82, 4.745], [3.72, 5.725, 5.914], [9.046, 6.756, 4.278], [1.771, 0.967, 7.476], [5.363, 10.514, 3.537], [2.58, 7.311, 0.266], [9.031, 9.904, 6.07], [0.746, 7.419, 1.889], [0.816, 8.887, 6.971], [4.343, 0.756, 6.992], [0.487, 5.572, 6.362], [1.501, 1.565, 2.938], [7.007, 1.945, 2.649], [0.603, 3.494, 8.794], [9.428, 10.014, 3.204], [3.354, 8.663, 2.693], [1.009, 3.568, 1.413], [6.99, 6.873, 7.214], [1.405, 3.069, 5.544], [9.037, 4.69, 7.858], [6.422, 9.496, 6.014], [0.076, 1.648, 0.209], [2.381, 6.301, 8.496], [2.566, 9.011, 9.134], [6.108, 6.761, 1.683], [5.799, 9.046, 0.672], [8.968, 3.85, 10.577], [3.012, 4.662, 0.196], [7.909, 1.271, 0.044], [2.83, 2.35, 9.909], [5.086, 0.883, 9.686], [0.92, 0.097, 4.977], [0.751, 5.172, 3.391], [6.676, 2.413, 7.675], [4.832, 7.818, 8.295], [9.725, 7.568, 8.609], [9.749, 4.085, 4.951]], "Sn": [[9.666, 0.112, 10.545], [2.262, 1.863, 1.05], [6.356, 0.599, 6.925], [8.149, 2.913, 4.213], [10.72, 0.133, 6.722], [4.407, 5.089, 4.232], [4.812, 5.233, 1.068], [1.993, 8.977, 1.144], [6.566, 10.514, 10.32], [7.617, 3.068, 1.044], [0.572, 3.23, 3.624], [9.938, 8.065, 2.932], [3.01, 2.138, 6.329], [2.378, 4.35, 9.088], [5.3, 8.558, 2.699], [10.521, 3.698, 6.905], [1.587, 5.681, 1.413], [0.558, 8.708, 8.908], [5.106, 1.702, 3.294]]}}, "structure_relaxed_by_dft": {"cubic_cell_side_angstrom": 10.723, "positions_angstrom": {"Al": [[3.485, 7.4, 9.424], [0.117, 0.385, 3.396], [10.521, 5.926, 4.751], [10.669, 3.448, 10.568], [5.996, 6.562, 8.867], [7.372, 7.851, 0.777]], "In": [[2.006, 6.96, 6.465], [5.181, 7.712, 6.2], [7.616, 10.105, 4.322], [9.174, 5.845, 9.706], [7.363, 5.969, 3.253], [7.173, 4.498, 6.996], [5.199, 2.948, 9.059], [8.205, 8.531, 7.413], [3.108, 0.319, 9.002], [2.057, 9.134, 4.378]], "O": [[3.297, 8.469, 5.805], [2.7, 10.702, 0.447], [3.536, 3.474, 7.683], [7.384, 6.923, 9.934], [4.772, 6.38, 10.178], [8.364, 4.15, 2.563], [5.593, 4.348, 2.797], [3.341, 5.6, 2.543], [10.105, 10.399, 8.636], [8.781, 7.036, 1.53], [0.388, 5.303, 10.474], [7.063, 1.335, 5.081], [7.141, 10.162, 8.405], [1.019, 9.79, 2.64], [5.508, 6.916, 4.215], [5.956, 3.737, 0.181], [4.047, 2.29, 1.782], [8.218, 9.429, 0.15], [9.769, 1.871, 3.493], [7.24, 8.589, 2.948], [9.69, 1.892, 6.648], [5.789, 4.865, 8.404], [0.252, 9.291, 0.071], [0.626, 7.574, 4.543], [6.901, 4.365, 4.978], [4.159, 2.807, 4.727], [3.719, 5.714, 5.903], [9.007, 6.744, 4.263], [1.744, 0.962, 7.47], [5.324, 10.475, 3.506], [2.57, 7.279, 0.264], [9.0, 9.867, 6.044], [0.745, 7.394, 1.882], [0.818, 8.872, 6.95], [4.324, 0.751, 6.968], [0.487, 5.557, 6.352], [1.521, 1.565, 2.942], [6.995, 1.915, 2.628], [0.592, 3.46, 8.767], [9.397, 9.998, 3.172], [3.339, 8.614, 2.691], [0.997, 3.56, 1.418], [6.972, 6.848, 7.187], [1.389, 3.067, 5.526], [9.006, 4.686, 7.856], [6.39, 9.478, 5.974], [0.081, 1.631, 0.227], [2.376, 6.292, 8.464], [2.563, 8.988, 9.117], [6.101, 6.724, 1.68], [5.76, 9.009, 0.667], [8.952, 3.843, 10.559], [3.012, 4.632, 0.202], [7.889, 1.266, 0.038], [2.822, 2.341, 9.877], [5.078, 0.882, 9.648], [0.917, 0.119, 4.967], [0.756, 5.167, 3.395], [6.66, 2.412, 7.651], [4.825, 7.817, 8.272], [9.706, 7.535, 8.597], [9.699, 4.091, 4.947]], "Sn": [[9.636, 0.098, 10.531], [2.264, 1.853, 1.05], [6.34, 0.597, 6.909], [8.124, 2.902, 4.214], [10.674, 0.137, 6.707], [4.406, 5.06, 4.229], [4.798, 5.212, 1.061], [1.998, 8.946, 1.142], [6.543, 10.478, 10.299], [7.597, 3.054, 1.039], [0.575, 3.227, 3.611], [9.897, 8.041, 2.905], [2.976, 2.111, 6.305], [2.356, 4.349, 9.061], [5.284, 8.523, 2.688], [10.476, 3.692, 6.892], [1.587, 5.662, 1.414], [0.564, 8.675, 8.883], [5.1, 1.702, 3.287]]}}, "run_times": ["r²SCAN response to a field in our DFT code, 4 runs (97 to 102 atoms): 28 to 32 s each on one H100."]}